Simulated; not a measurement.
{"formula": "CaZnGa2Al", "space_group": "I-4m2", "property": "optical response and colour of a metal", "method": {"name": "r²SCAN", "program": "dft", "known_error": "In our tests on 21 metals, its reflectance near 633 nm missed the measured one by 4 percentage points in the median, but by 19 to 28 in copper, TiN and AuAl₂, and in an earlier test by 38 in VN."}, "notes": ["The spectrum is that of independent particles, without local fields or spin–orbit coupling. The free electrons' damping isn't calculated, but taken as 0.1 eV. The transitions between bands are smeared by 0.1 eV, and their lifetimes, which would smooth peaks and dips, are left out.", "A reflectance is a flat surface's at normal incidence, and the colour is that of its mirror reflection in daylight. They and ε are means over polarisations. The film is free-standing and has that mean ε, and the sunlight is AM1.5G. The sphere is far smaller than the wavelength, and a value for a range is a mean over photon energy. The dip is the lowest clear local minimum from 390 to 750 nm, and its place is only rough.", "The lowest plasmon is taken as the first energy at which ε₁ rises through zero with an ε₂ under 2, or under 5 if that zero is sharp. The strongest peak of energy loss can lie far higher. Over 8 eV ε₁ often grazes zero, so the plasmon can be many eV wide, and another zero could have counted. Its energy hasn't been tested against measurement."], "values": {"unscreened_plasma_energy_of_free_electrons_eV": 5.04, "least_unscreened_plasma_energy_over_polarisations_eV": 3.39, "polarisation_of_plasmon_and_onset": "across c", "lowest_plasmon_eV": 13.69, "interband_onset_eV": null, "reflectance_percent": {"450 nm": 56, "550 nm": 57, "633 nm": 50, "650 nm": 50}, "permittivity_at_633_nm": {"ε1": 11, "ε2": 22}, "dip_in_reflectance": {"wavelength_nm": 430, "reflectance_percent": 53}, "interband_ε2": {"0.5 eV": 11, "0.75 eV": 15, "1 eV": 14, "1.25 eV": 20, "1.5 eV": 18, "2 eV": 22, "3 eV": 22, "5 eV": 6.0}, "colour_CIELAB": {"L*": 80, "a*": -6, "b*": -1, "C*": 6}, "sunlight_absorbed_by_an_opaque_piece_percent": 44, "daylight_through_a_10_nm_film_percent": 15, "width_of_hyperbolic_range_eV": 0.38, "absorption_of_a_small_sphere_in_water_um2_per_um3": {"400 to 700 nm": 9.9, "700 to 1350 nm": 6.4}, "mean_interband_ε2_from_800_to_2500_nm": 16}, "structure": {"cell": {"a": 4.155, "c": 11.052}, "sites": [["Ca", "2a", 0, 0, 0], ["Zn", "2c", 0, 0.5, 0.25], ["Ga", "4e", 0, 0, 0.3884], ["Al", "2d", 0, 0.5, 0.75]], "relaxed_in": "r²SCAN", "starting_structure": "a calculated one from the Alexandria database"}, "ground_state": {"method": "r²SCAN", "program": "dft", "energy_above_hull_meV_per_atom": 0, "magnetic_order": "none"}, "notes_on_the_results": {"notes": ["The free electrons' plasma energy is 5.04 eV (5.7 across c and 3.4 along c). The plasmon is given for light polarised across c, where the crystal conducts best. That polarisation's ε₁ first rises through zero at 1.41 eV, but with an ε₂ of 11 that is too damped to count as a plasmon. The lowest zero that is sharp, or has little loss, is the plasmon at 13.69 eV.", "Up to 8 eV, the mean ε₂ of the transitions between bands has a local peak of 31 at 2.4 eV. For light polarised across c, the ε₂ of the transitions between bands is already over 1 at 0.3 eV, the lowest energy that is looked at, so no onset is given. A clear window, in which it stays under 1 just above the plasmon, is looked for only where the plasmon lies under 5 eV.", "At 633 nm, by axis, ε is 12 + 17i across c and 6.9 + 33i along c. Depending on the polarisation, it reflects 45% across c and 59% along c, a contrast of 13 points by the unrounded values.", "Between 0.5 and 5 eV, a small sphere of it in water absorbs with its most prominent peak at 1.40 eV, where its cross-section for each volume is 9.2 μm² per μm³ and ε is −0.55 + 11i for the polarisation that absorbs most. By 5 eV that cross-section has risen further, to 68. The sphere's plasmon needs ε₁ near −3.5 and a small ε₂.", "From 0.63 eV to 1.01 eV the crystal is hyperbolic: ε₁ is negative for one polarisation and positive for another, and in both larger in size than ε₂. The loss matters least at 0.75 eV, where ε is −35 + 24i across c and 20 + 14i along c. Its lower end is set by the positive ε₁, and just beyond it ε is 11 + 12i along c. Its upper end is set by the negative ε₁, and just beyond it ε is −15 + 15i across c."]}, "run_times": {"this_property": ["r²SCAN single point with independent-particle optics (5 atoms, 800 k-points, 34 empty bands): 9.9 min on 4 vCPUs (AMD EPYC)."]}}